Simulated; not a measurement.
{"formula": "CsPbVO4", "space_group": "P2_1/m", "property": "lattice thermal conductivity", "of": {"temperature_K": 600}, "method": {"name": "the phonons' Boltzmann equation by relaxation times, with three-phonon and isotope scattering, and wave-like tunnelling between branches, on forces from r²SCAN", "program": "The DFT code and phono3py 4.13, with our own scripts for the force constants", "known_error": "In our tests near 300 K, some in PBEsol, crystals that were too anharmonic for this method or had imaginary modes came out at 0.3 to 4 times the measured value."}, "notes": ["The crystal is taken as perfectly ordered, and any mixing of its elements on one kind of site, as in a solid solution, would usually lower the conductivity, and greatly if their masses differ widely.", "Wavevectors q are in the reciprocal axes of the conventional cell.", "The vibrations are calculated without spin–orbit coupling, which can shift them with such heavy atoms.", "The remaining notes are on the crystal's structure and ground state.", "In a chromate or an alkali metal's vanadate, the gap in r²SCAN can be too wide, as four were by 15 to 23% in our tests.", "With spin–orbit coupling a gap in r²SCAN is usually too narrow, so it needn't be nearer the real one than the gap without."], "caution": "Some of these results are doubtful; see the notes after them.", "values": {"conductivity_W_per_m_K": null}, "structure": {"cell": {"a": 6.522, "b": 6.028, "c": 7.81, "beta": 107.38}, "sites": [["Cs", "2e", 0.2212, 0.25, 0.4503], ["Pb", "2e", 0.2778, 0.25, 0.961], ["V", "2e", 0.7576, 0.25, 0.8384], ["O", "2e", 0.878, 0.25, 0.676], ["O", "2e", 0.9533, 0.25, 0.0411], ["O", "4f", 0.4047, 0.5172, 0.1783]], "relaxed_in": "r²SCAN", "starting_structure": "a calculated one from the Alexandria database"}, "ground_state": {"method": "r²SCAN", "program": "dft", "energy_above_hull_meV_per_atom": 10, "magnetic_order": "none"}, "notes_on_the_results": {"notes": ["The conductivity isn't settled, since the fitted force constants give imaginary phonons, among them one of 2i cm⁻¹ at q = (1/3, 0, 1/4) (in the Brillouin zone of P2_1/m), moving the atoms mostly along b, with 60% of its kinetic energy on Pb, 17% on Cs and 13% on O, which may be the fit's error or a real instability.", "With the imaginary modes simply left out, phono3py gives 0.55 W/(m K) at 600 K, as a mean over directions, with principal values from 0.35 to 0.76. That is by relaxation times and tunnelling, and without four-phonon scattering. It may be far off, and counts as no value. In our test in DFT, five real crystals with modes of up to 110i cm⁻¹ came out at 0.3 to 1.9 times their measured conductivities.", "Its harmonic spectrum, by frozen waves, leaves it unsettled whether any mode is imaginary. The lowest came out at 5i cm⁻¹ at q = (1/2, 0, 1/2).", "The remaining notes are on the crystal's structure and ground state.", "The crystal lies 10 meV per atom above another structure of this formula, one built by analogy with a form of CsPbPO₄, in space group Pnma."]}, "run_times": {"this_property": ["Drawing of randomly displaced supercells: 2 s on 4 vCPUs (Intel Xeon).", "r²SCAN single point, 24 runs: from 23 s (42 atoms, 4 k-points) to 53 s (70 atoms, 2 k-points) on 4 vCPUs (Intel Xeon), summing to 15 min.", "r²SCAN single point, 80 runs: from 5 s (56 atoms, 4 k-points) to 35 s (70 atoms, 2×2×2 k-mesh) on 16 vCPUs, summing to 17 min.", "r²SCAN DFPT permittivity and Born charges with their ground state (14 atoms, 36 k-points, further k-points of its own for the field's response): 8 s on 16 vCPUs (AMD EPYC).", "phono3py, harmonic phonons, after a fit of force constants to given forces (14 atoms, 567 q-points): 73 s on 16 vCPUs (AMD EPYC).", "phono3py, phonon Boltzmann transport by relaxation times with three-phonon scattering, after a fit of force constants to given forces (14 atoms, 567 q-points): 3.4 min on 16 vCPUs (AMD EPYC).", "Together these used 6.7 vCPU-hours."]}}